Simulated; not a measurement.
{"formula": "MgHgP2O7", "space_group": "P-1", "property": "spin–orbit splittings at the band edges", "method": {"name": "r²SCAN with spin–orbit coupling", "program": "dft", "known_error": "In our tests on 11 semiconductors with no atom heavier than tellurium, r²SCAN's split-off energies were typically 5% under the measured ones (in Carrier and Wei, arXiv:cond-mat/0403409), while its gaps are usually too narrow, and its spin splittings have had only one test against measurement (Sakano et al., arXiv:1205.3005)."}, "notes": ["The bands, and so the gap, were made self-consistent with spin–orbit coupling, with no atom moved.", "The crystal has an inversion, which with time reversal keeps every level twofold, so no band's spins are split.", "Coordinates of k are in the reciprocal axes of the conventional cell.", "The remaining notes are on the crystal's structure and ground state.", "The gap in r²SCAN is typically 20 to 30% too narrow, by our tests."], "values": {"r²SCAN_gap_without_the_coupling_eV": 2.74, "r²SCAN_gap_with_the_coupling_eV": 2.7, "valence_top_at": "near k = (0, 0.46, 0.29)", "conduction_bottom_at": "Γ", "valence_spin_splitting_meV": 0, "valence_spin_splitting_coefficient_α_eV_Å": 0, "conduction_spin_splitting_meV": 0, "conduction_spin_splitting_coefficient_α_eV_Å": 0}, "structure": {"cell": {"a": 5.483, "b": 6.582, "c": 7.457, "alpha": 79.63, "beta": 84.19, "gamma": 73.57}, "sites": [["Mg", "2i", 0.1634, 0.349, 0.3594], ["Hg", "2i", 0.2264, 0.8589, 0.8222], ["P", "2i", 0.2934, 0.3262, 0.9156], ["P", "2i", 0.2949, 0.8031, 0.3811], ["O", "2i", 0.118, 0.6565, 0.4221], ["O", "2i", 0.1497, 0.5387, 0.8088], ["O", "2i", 0.1467, 0.1595, 0.9259], ["O", "2i", 0.1503, 0.0396, 0.3428], ["O", "2i", 0.3646, 0.3456, 0.1033], ["O", "2i", 0.436, 0.7544, 0.187], ["O", "2i", 0.4925, 0.7609, 0.521]], "relaxed_in": "r²SCAN", "starting_structure": "a guess, made by putting other elements into another crystal's structure, and relaxing or resizing it with learned potentials"}, "ground_state": {"method": "r²SCAN", "program": "dft", "energy_above_hull_meV_per_atom": 0, "magnetic_order": "none"}, "notes_on_the_results": {"notes": ["Without the coupling, neither edge is a threefold level that lies clear of the other bands, so no split-off energy is given."]}, "run_times": {"this_property": ["r²SCAN+SOC single point with band energies (22 atoms, 48 k-points, with a search for the band edges over many further k-points): 23 s on 16 vCPUs (Intel Xeon)."]}}